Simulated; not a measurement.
{"formula": "ScRu2Si", "space_group": "P4/mmm", "property": "electric field gradients and quadrupole couplings", "method": {"name": "r²SCAN", "program": "dft", "known_error": "In our tests on 74 crystals, 83 quadrupole couplings of various elements lay typically 10% from the measured ones, and within 25% four times in five, though small ones can be far off."}, "notes": ["The gradients are for atoms at rest. Vzz is the tensor's principal value of largest size. A coupling is the size of eQVzz/h, for the isotope's tabulated quadrupole moment Q (Stone, IAEA, INDC(NDS)-0833, 2021)."], "caution": "Some of these results are doubtful; see the notes after them.", "structure": {"cell": {"a": 4.254, "c": 3.095}, "sites": [["Sc", "1a", 0, 0, 0], ["Ru", "2e", 0, 0.5, 0.5], ["Si", "1c", 0.5, 0.5, 0]], "relaxed_in": "r²SCAN", "starting_structure": "a calculated one from the Alexandria database"}, "values": {"sites": {"Sc": {"Vzz_1e21_V_per_m2": 0.66, "asymmetry": 0.0, "Vzz_axis": "along c", "isotope": "45Sc", "quadrupole_coupling_size_MHz": 3.5, "highest_NQR_line_MHz": 0.75}, "Ru": {"Vzz_1e21_V_per_m2": -4.88, "asymmetry": 0.11, "isotope": "101Ru", "quadrupole_coupling_size_MHz": 54.3, "highest_NQR_line_MHz": 16.2}, "Si": {"Vzz_1e21_V_per_m2": 2.7, "asymmetry": 0.0}}}, "ground_state": {"method": "r²SCAN", "program": "dft", "energy_above_hull_meV_per_atom": 30, "magnetic_order": "none"}, "notes_on_the_results": {"notes": ["At Ru and Si, a coarser mesh of k-points may change the gradient by up to a quarter, or by 0.04 × 10²¹ V/m² where it is small."]}, "run_times": {"this_property": ["r²SCAN single point with electric field gradients (4 atoms, 16,900 k-points): 17 s on 16 vCPUs (Intel Xeon).", "r²SCAN single point with electric field gradients (4 atoms, 7,056 k-points): 25 s on 4 vCPUs (Intel Xeon).", "Together these used 6.2 vCPU-minutes."]}}